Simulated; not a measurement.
{"formula": "MnNbSe4", "space_group": "C2/m", "property": "one free layer's structure and bands, and the energy to peel it off the crystal", "method": {"name": "r²SCAN+rVV10", "program": "dft", "known_error": "Layers with moments or a Hubbard U are all but untested against measurement, and in our tests of r²SCAN+rVV10 on others its exfoliation energies lay within the wide scatter of measurements for three crystals and 35% under the one measurement for a fourth, and of gapless layers only graphene has been compared, whose work function it put 0.3 eV too low."}, "notes": ["The layer's values leave out spin–orbit coupling.", "The free layer keeps the order of spins that it has within the crystal, and no other was tried.", "r²SCAN can give a metal moments that the real one lacks, so the layer's may be false, and so may the bands that it has with them.", "The shortest contact between the crystal's layers is Se–Se.", "The layer was relaxed with about 14 Å of vacuum between its images, keeping its symmetry, and wasn't tested for distortions or unstable vibrations. Its cell is converged to about 0.3% by its stress, with any steps made between relaxations in fixed cells.", "The space group and the ground state are the bulk crystal's, as are the sizes of the errors in the later notes, though their warnings about the method hold for the layer too.", "The remaining notes are on the crystal's structure and ground state.", "Without a U, r²SCAN+rVV10 can turn an insulating sulfide or selenide with moments into a metal, as r²SCAN did GaV₄S₈ in our tests, though most such metals had no gap in HSE06 either.", "r²SCAN+rVV10 can give a metal moments that are too large, or that the real one lacks, and can choose the wrong order."], "structure": {"free_layer": {"layer_group_in_its_standard_setting": "p2/m11", "cell": {"a": 3.553, "b": 6.209, "gamma": 90.0}, "columns": ["element", "x", "y", "height_Å", "moment_within_its_sphere_μB"], "atoms": [["Mn", 0.0, 0.0, 0.0, 3.62], ["Nb", 0.5, 0.5, 0.0, 0.34], ["Se", 0.0, 0.6753, -1.549, -0.07], ["Se", 0.5, 0.1638, -1.496, -0.1], ["Se", 0.5, 0.8362, 1.496, -0.1], ["Se", 0.0, 0.3247, 1.549, -0.07]], "relaxed_in": "r²SCAN+rVV10"}, "bulk_crystal": {"cell": {"a": 13.557, "b": 3.571, "c": 6.223, "beta": 117.63}, "sites": [["Mn", "2a", 0, 0, 0], ["Nb", "2d", 0, 0.5, 0.5], ["Se", "4i", 0.1276, 0, 0.4528], ["Se", "4i", 0.3751, 0, 0.0389]], "relaxed_in": "r²SCAN+rVV10", "starting_structure": "a calculated one from the Alexandria database"}}, "values": {"exfoliation_energy_meV_per_Å2": 22.8, "exfoliation_energy_meV_per_atom": 85, "layer_band_gap_eV": 0.0, "layer_states_at_fermi_level_per_eV_per_atom": 0.37, "layer_work_function_eV": 5.33, "layer_magnetic_order": "ferromagnetic", "layer_net_moment_μB_per_formula_unit": 3.88, "layer_thickness_between_outermost_nuclei_Å": 3.1, "layer_strain_when_freed_percent": {"least": -0.5, "greatest": -0.2}, "layer_spacing_in_the_crystal_Å": 6.01, "shortest_contact_between_layers_Å": 3.57}, "ground_state": {"method": "r²SCAN+rVV10", "program": "dft", "energy_above_hull_meV_per_atom": 56, "magnetic_order": "ferromagnetic"}, "run_times": {"this_property": ["r²SCAN+rVV10 single point, 11 runs (6 atoms, spin-polarised): from 13 s (144 k-points, cell with vacuum) to 62 s (1,584 k-points) on 16 vCPUs (AMD EPYC), summing to 8.8 min.", "r²SCAN+rVV10 relaxation in a fixed cell, 4 runs (6 atoms, 144 k-points, spin-polarised, cell with vacuum): from 15 s (4 steps) to 21 s (5 steps) on 16 vCPUs (AMD EPYC), summing to 67 s.", "r²SCAN+rVV10 single point with band energies (6 atoms, 144 k-points, bands at 187 k-points, spin-polarised, cell with vacuum): 22 s on 16 vCPUs (AMD EPYC).", "Together these used 2.7 vCPU-hours."]}}